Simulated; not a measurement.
{"formula": "Ce2CrRhP2O2", "space_group": "P-4m2", "property": "band gap", "method": {"name": "HSE06, without phonons or spin–orbit coupling", "program": "dft", "known_error": "In our tests HSE06 left no gap in two magnets that are measured to have one of about 1 eV or more."}, "notes": ["The calculation keeps the crystal's symmetry, so it could miss a gap that needs orbitals or charges to order, or atoms to pair.", "Spin–orbit coupling, which is left out, can open a gap in a partly filled 4d or 5d shell.", "The remaining notes are on the crystal's structure and ground state.", "r²SCAN leaves the 4f electron of trivalent Ce at the Fermi level, which can make an insulator a metal. A partly filled 4f shell has several states in r²SCAN, and a calculation can end in one that is up to 0.1 eV per atom above the lowest.", "r²SCAN can give a metal moments that are too large, or that the real one lacks, and can choose the wrong order."], "caution": "Some of these results are doubtful; see the notes after them.", "structure": {"cell": {"a": 3.948, "c": 8.366}, "sites": [["Ce", "2g", 0, 0.5, 0.3517], ["Cr", "1a", 0, 0, 0], ["Rh", "1b", 0.5, 0.5, 0], ["P", "2g", 0, 0.5, 0.8457], ["O", "1c", 0.5, 0.5, 0.5], ["O", "1d", 0, 0, 0.5]], "relaxed_in": "r²SCAN", "starting_structure": "a calculated one from the Open Quantum Materials Database"}, "values": {"band_gap_eV": 0.0}, "ground_state": {"method": "r²SCAN", "program": "dft", "energy_above_hull_meV_per_atom": 0, "band_gap_eV": 0.0, "magnetic_order": "ferrimagnetic", "kind_of_order_is_decided_in_this_method": false}, "notes_on_the_results": {"notes": ["Neither spin has a gap at the Fermi level in HSE06.", "HSE06's state is the lower of two that were found with the d or f orbitals filled differently, by 4 meV per atom.", "The remaining notes are on the crystal's structure and ground state.", "The magnetic order is undecided, since the lowest states are too close to rank with confidence.", "In its magnetic order, a distortion shifts atoms by up to 0.02 Å, which is averaged out in the structure that is given."]}, "run_times": {"this_property": ["HSE06 single point with band energies, 2 runs (8 atoms, 128 k-points, bands at 1 k-point, spin-polarised): 96 s to 9.1 min each on 16 vCPUs.", "PBEsol+U single point, 2 runs (8 atoms, 18 k-points, spin-polarised): 21 to 41 s each on 4 vCPUs (Intel Xeon).", "PBEsol+U search for the lowest filling of the orbitals (8 atoms, 18 k-points, spin-polarised, light settings): 40 s on 4 vCPUs (Intel Xeon).", "Together these used 3.0 vCPU-hours."]}}